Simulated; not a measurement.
{"formula": "Zr2CrIn", "space_group": "P4/mmm", "property": "plasma frequency and Fermi velocity", "method": {"name": "r²SCAN", "program": "The DFT code and BoltzTraP2 26.3.1", "known_error": "In our tests on 28 metals, its plasma frequencies missed the measured ones by 13% in the median and were mostly too high, most of all in the magnets Fe and FeSn, at 1.7 and 2.6 times the measured."}, "notes": ["BoltzTraP2 interpolated the bands from 243 irreducible k-points. The sums over the Fermi surface are at 300 K, without spin–orbit coupling. The plasma frequency is Drude's, unscreened. All electrons are taken to have one mean free path λ, which isn't calculated. Correlations that make electrons heavier are left out.", "These are the figures of the magnetic order that is given, and can change much with that order.", "The remaining notes are on the crystal's structure and ground state.", "r²SCAN puts the magnetic metals Cr, Fe and Co too low in energy beside many of their compounds, so one that has been made can seem unstable, most of all where that element is among its competing phases.", "r²SCAN can give a metal moments that are too large, or that the real one lacks, and can choose the wrong order."], "values": {"plasma_frequency_eV": 3.39, "rms_fermi_velocity_1e5_m_per_s": 3.45, "resistivity_times_mean_free_path_1e-16_ohm_m2": 16.3, "lowest_plasma_frequency_eV": 2.69, "highest_plasma_frequency_eV": 3.69, "resistivity_times_mean_free_path_along_best_axis_1e-16_ohm_m2": 13.1, "resistivity_times_mean_free_path_along_worst_axis_1e-16_ohm_m2": 31.6, "spin_polarisation_of_current_percent": -28}, "structure": {"cell": {"a": 3.356, "c": 7.049}, "sites": [["Zr", "2g", 0, 0, 0.2197], ["Cr", "1c", 0.5, 0.5, 0], ["In", "1d", 0.5, 0.5, 0.5]], "relaxed_in": "r²SCAN", "starting_structure": "a calculated one from the Alexandria database"}, "ground_state": {"method": "r²SCAN", "program": "dft", "energy_above_hull_meV_per_atom": 185, "magnetic_order": "ferromagnetic"}, "notes_on_the_results": {"notes": ["The plasma frequency is 3.69 eV in the ab plane and 2.69 along c, with a root mean square of 3.39.", "The resistivity times λ is 13.1 × 10⁻¹⁶ Ω m² in the ab plane and 31.6 along c, with a harmonic mean of 16.3.", "The mean plasma frequency is 2.03 eV for the majority spin and 2.71 eV for the minority spin, which add in squares. In these sums the two spins have 0.12 and 0.61 states per eV and atom, with root-mean-square velocities of 5.05 and 3.03 × 10⁵ m/s. With one relaxation time, the current's spin polarisation is 28%, in favour of the minority spin."]}, "run_times": {"this_property": ["r²SCAN single point with band energies, 3 runs (4 atoms, 2,700 k-points, spin-polarised): from 12 s (bands at 320 k-points) to 17 s (bands at 243 k-points) on 16 vCPUs (Intel Xeon), summing to 43 s.", "BoltzTraP2, band interpolation and Boltzmann transport, 2 runs (4 atoms, 8 bands): 9 s (105 irreducible k-points) and 9 s (243 irreducible k-points) on 4 vCPUs (AMD EPYC).", "Together these used 13 vCPU-minutes."]}}